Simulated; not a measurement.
{"subject": "Diffusion of one Sn adatom on bare MgO(100)", "series": ["Adatoms on bare MgO(100), in which the adatom changes", "Sn adatoms on bare faces of compounds and semiconductors, in which the substrate changes"], "substrate": "The cell has Mg₄₈O₄₈ and one adatom, in 11.87 × 11.87 Å at 90°, and is 19.7 Å high. The slab was cut from the bulk crystal, with 3 planes, of which the lowest is held. Its back is bare. Its lattice constants are r²SCAN+rVV10's. The clean slab was relaxed in each semilocal method, also from one random shake, which found nothing lower by over 0.02 eV.", "method": {"r²SCAN+rVV10": "Plane-wave PAW in the DFT code, with a cutoff of 570 eV (the middle of a smooth one), 2 × 2 k-points shifted off Γ, Gaussian smearing of 0.01 eV extrapolated to zero, and a dipole correction. Spin is collinear, with a free moment. Each site and saddle is converged to 0.03 eV/Å on DFT's own forces, and each saddle's DFT curvature along its path is negative or nearly zero, unless a doubt says otherwise. Forces had an SCF tolerance of 1e-6 eV an atom, which is looser than the default. Each energy had the default, and the program's search for lower electronic states.", "rev-vdW-DF2": "Converged in the same way in the same cell, with a cutoff of 510 eV. Its points began at r²SCAN+rVV10's, and it had no search of its own for other sites or paths.", "PBEsol": "Converged in the same way in the same cell, with a cutoff of 510 eV. r²SCAN+rVV10's points didn't give its barriers, so it had a search of its own, from those paths.", "HSE06+D3(BJ)": "Single points on r²SCAN+rVV10's structures, at 510 eV, with the search for lower electronic states. D3 has its published weights, under which its coefficients can jump along a path, so the barriers are HSE06's without it. Only each route's highest saddle was repeated.", "search": "The learned potential PET-MAD-S v1.6.0 and then PET-OMAD-S v1.0.0, corrected to this case's 75 r²SCAN+rVV10 points, proposed the structures. From 6 unlike places it found 2 sites and traced 2 paths between sites. Exchange with the surface's atoms isn't covered. Every energy here is DFT's, but which sites a saddle joins, and the stability of each point in other directions, rest on that corrected potential. One more round let routes stop at minima beneath the surface that lie above the lowest site, and gave no clearly lower route on the corrected potential.", "left_out": "The energies have no zero-point or thermal part, and no spin–orbit coupling. The cell is neutral, and the surface has no defects but those named."}, "known_errors": ["Against 87 measured barriers on flat faces, mostly of metals, r²SCAN+rVV10's median error is 26% (0.08 eV), more often too high than too low, which misses our mark of 20%. Between cases that share an adatom or a substrate and differ by over 0.1 eV, it has the right order in 169 of 186 pairs, with a mean error of 47% of the mean difference. The measurements have errors too, and those of different laboratories sometimes differ severalfold. Only 9 of them aren't on metals (Ge(001), Si(001), TiO2(110), graphene), and there the median error is 31% (0.09 eV), or 26% in PBEsol.", "Against 26 measured adsorption energies of metal atoms, nearly all on metals, r²SCAN+rVV10's median error is 26% (0.53 eV; always guessing the measured median gives 15%), and it binds too strongly in 21. That misses our mark of 10%.", "A harder search from other starts, begun on another potential, was made for 19 random cases of this sort (4 slower ones, on the less symmetric faces above all, had not ended, and may do worse). It changed 1 of 18 barriers by over 0.03 eV (+0.12 eV), and 3 more had a value in only one of the searches. Rearranged structures are only met by chance, and it met one over 0.1 eV below the usual search's lowest in 4 of those cases. In one its lowest site was 0.1 eV (3%) lower.", "Thicker or wider slabs of this sort weren't tried with an adatom."], "meanings": "An adsorption energy is from the clean slab and the free atom, and is negative where the atom binds. A barrier for hopping is the highest saddle on the lowest route that was found from the adatom's lowest site to a copy of it, less that site's energy. A structure counts as rearranged, and not as a site, if an atom of the slab has left its place, or if the adatom lies over 2 Å below where it would touch the slab from above (by covalent radii).", "doubts": ["Some of these results are doubtful; see the notes after them."], "energies_eV": {"barrier for hopping, in the easiest direction": {"r²SCAN+rVV10": 0.762, "rev-vdW-DF2": 0.579, "PBEsol": 0.561, "HSE06": 0.726}, "adsorption energy": {"r²SCAN+rVV10": -1.517, "rev-vdW-DF2": -1.298, "PBEsol": -1.396, "HSE06+D3(BJ)": -1.568}}, "agreement_between_methods": ["The barrier for hopping spans 0.201 eV among these 4 methods, or 31% of their mean size.", "The adsorption energy spans 0.270 eV among these 4 methods, or 19% of their mean size.", "They agree on the sign of each energy that more than one of them gives."], "rates_per_second": {"about": "At 25, 100, 250 and 400 °C, for crossing one copy of that saddle from the site that its barrier counts from, by transition-state theory with no tunnelling or recrossing. Every method takes r²SCAN+rVV10's prefactors, which treat the adatom alone, on a held slab, as a quantum harmonic oscillator. The prefactors haven't been checked against measurements, and an error of 0.1 eV in a barrier changes a rate 49-fold at 25 °C and 5.6-fold at 400 °C.", "hopping, in the easiest direction": {"prefactor": "1.1e12, 1.1e12, 1.1e12, 1.1e12 (from vibrations of 1.4, 1.4 and 3.7 THz at the site, and 2.5 and 2.7 THz across the saddle)", "r²SCAN+rVV10": "1.4e-1, 5.6e1, 5.0e4, 2.2e6", "rev-vdW-DF2": "1.8e2, 1.7e4, 2.9e6, 5.1e7", "PBEsol": "3.6e2, 2.9e4, 4.3e6, 6.9e7", "HSE06": "5.9e-1, 1.7e2, 1.1e5, 4.0e6", "fastest_over_slowest": "2.5e3, 5.2e2, 86, 32"}}, "routes_in_r²SCAN+rVV10": {"barrier for hopping, in the easiest direction": "Routes of this height span the whole plane. On the corrected potential one of them has 1 move, of 3.0 Å, and advances by (3.0, 0.0) Å."}, "sites_and_saddles_in_r²SCAN+rVV10": {"lowest site": {"nearest_neighbours_A": "1 O at 2.25, 4 Mg at 3.21", "height_over_the_clean_slab's_outermost_atom_A": 2.35, "most_displaced_atom_of_the_slab": "O, by 0.11 Å", "adatom's_Bader_charge_e": -0.11, "adatom's_Hirshfeld_moment_muB": 1.44, "cell's_moment_muB": 2.0, "highest_filled_and_lowest_empty_level_at_the_sampled_k_points_from_the_vacuum_eV": {"r²SCAN+rVV10": [-4.03, -2.21], "HSE06+D3(BJ)": [-4.2, -2.06]}, "atoms_around_the_adatom_A": "Sn 0.00 0.00 0.00; O 0.00 0.00 -2.25; Mg 1.53 -1.53 -2.37; Mg 1.53 1.53 -2.37; Mg -1.53 -1.53 -2.37; Mg -1.53 1.53 -2.37; O 2.97 0.00 -2.37; O 0.00 -2.97 -2.37; O 0.00 2.97 -2.37; O -2.97 0.00 -2.37"}, "saddle of the hop": {"energy_over_the_lowest_site_eV": 0.762, "nearest_neighbours_A": "2 O at 2.60, 2 Mg at 2.81", "height_over_the_clean_slab's_outermost_atom_A": 2.25, "most_displaced_atom_of_the_slab": "Mg, by 0.13 Å", "adatom's_Bader_charge_e": -0.13, "adatom's_Hirshfeld_moment_muB": 0.0, "highest_filled_and_lowest_empty_level_at_the_sampled_k_points_from_the_vacuum_eV": {"r²SCAN+rVV10": [-3.45, -2.19], "HSE06+D3(BJ)": [-3.54, -1.97]}, "adatom's_rough_share_of_the_motion_along_the_path": 0.81, "atoms_around_the_adatom_A": "Sn 0.00 0.00 0.00; O 1.44 0.00 -2.16; O -1.44 0.00 -2.16; Mg 0.00 -1.61 -2.30; Mg 0.00 1.61 -2.30; Mg -2.97 1.51 -2.27; Mg -2.97 -1.51 -2.27; Mg 2.97 1.51 -2.26; Mg 2.97 -1.51 -2.27; O -1.50 -3.00 -2.30; O -1.50 3.00 -2.30; O 1.50 -3.00 -2.30; O 1.50 3.00 -2.30"}}, "in_the_other_searches": {"PBEsol": {"lowest site": {"nearest_neighbours_A": "1 O at 2.25, 2 Mg at 3.20, 2 Mg at 3.21", "size_of_the_adatom's_moment_muB": 1.44}, "saddle of the easiest hop": {"nearest_neighbours_A": "1 O at 2.39, 1 O at 2.69, 2 Mg at 2.76", "size_of_the_adatom's_moment_muB": 0.0}}}, "clean_surface": {"band_edges_on_a_Γ_centred_2x2_mesh_from_the_vacuum_eV": {"r²SCAN+rVV10": [-5.46, -1.36], "HSE06+D3(BJ)": [-6.11, -1.22]}, "the_same_at_the_k_points_of_the_adatom's_runs,_which_can_miss_the_edges": {"r²SCAN+rVV10": [-5.54, -1.15], "HSE06+D3(BJ)": [-6.19, -1.01]}}, "free_atom": {"moment_muB": {"r²SCAN+rVV10": 2.0, "rev-vdW-DF2": 2.0, "PBEsol": 2.0, "HSE06+D3(BJ)": 2.0}, "has_fractional_occupations_in": ["rev-vdW-DF2", "PBEsol"]}, "notes_on_the_results": {"doubts": ["The separate search in PBEsol gave a lower barrier for hopping in the easiest direction. Its saddle isn't quite r²SCAN+rVV10's, so the difference may be a missed path's, and not the functional's.", "For the lowest site, the program warned in HSE06+D3(BJ) that D3's coefficients switch near this geometry, which affects the adsorption energy.", "In r²SCAN+rVV10, rev-vdW-DF2, PBEsol and HSE06+D3(BJ) the spin differs between a site and its saddle. The barrier assumes that it changes freely, and a crossing of the two states elsewhere on the path could lie higher."]}, "run_times": ["r²SCAN+rVV10 relaxation of a clean slab (96 atoms): 101 s on 16 vCPUs (AMD EPYC).", "search for sites and paths on the learned potential PET-MAD-S v1.6.0 (97 atoms): 43 s on 8 vCPUs (AMD EPYC).", "r²SCAN+rVV10 single points that steer the search in the DFT code, 5 runs (97 atoms): 96 to 521 s each on 16 vCPUs (AMD EPYC).", "search for sites and paths on the learned potential PET-OMAD-S v1.0.0, corrected to the DFT points so far, 17 runs (97 atoms): 98 to 271 s each on 8 vCPUs (AMD EPYC, Intel Xeon).", "r²SCAN+rVV10 points that settle a minimum, and its search for lower states, in the DFT code, 3 runs (97 atoms): 269 to 1,281 s each on 16 vCPUs (AMD EPYC).", "r²SCAN+rVV10 points that settle a saddle, and its search for lower states, in the DFT code, 5 runs (97 atoms): 225 to 1,592 s each on 16 vCPUs (AMD EPYC).", "r²SCAN+rVV10 single point of a clean slab, with the search for lower states, in the DFT code (96 atoms): 78 s on 16 vCPUs (AMD EPYC).", "r²SCAN+rVV10 states of a free atom in the DFT code (1 atoms): 113 s on 8 vCPUs (AMD EPYC).", "r²SCAN+rVV10 single point of a clean slab, for its band edges, in the DFT code (96 atoms): 11 s on one H200.", "r²SCAN+rVV10 single points for the adatom's vibrations in the DFT code (97 atoms): 484 s on 16 vCPUs (AMD EPYC).", "r²SCAN+rVV10 single points for the adatom's vibrations in the DFT code (97 atoms): 27 s on one H100.", "rev-vdW-DF2 relaxation of a clean slab, 2 runs (96 atoms): 23 to 86 s each on 16 vCPUs (AMD EPYC).", "rev-vdW-DF2 single point of a clean slab, with the search for lower states, in the DFT code (96 atoms): 56 s on 16 vCPUs (AMD EPYC).", "rev-vdW-DF2 states of a free atom in the DFT code (1 atoms): 86 s on 8 vCPUs (AMD EPYC).", "rev-vdW-DF2 points that settle a saddle, and its search for lower states, in the DFT code (97 atoms): 550 s on 16 vCPUs (AMD EPYC).", "rev-vdW-DF2 points that settle a minimum, and its search for lower states, in the DFT code (97 atoms): 31 s on one H100.", "PBEsol relaxation of a clean slab, 2 runs (96 atoms): 11 to 59 s each on 16 vCPUs (AMD EPYC).", "PBEsol single point of a clean slab, with the search for lower states, in the DFT code (96 atoms): 64 s on 16 vCPUs (AMD EPYC).", "PBEsol states of a free atom in the DFT code (1 atoms): 78 s on 8 vCPUs (AMD EPYC).", "PBEsol points that settle a saddle, and its search for lower states, in the DFT code (97 atoms): 771 s on 16 vCPUs (AMD EPYC).", "PBEsol points that settle a minimum, and its search for lower states, in the DFT code, 2 runs (97 atoms): 27 to 32 s each on one H100.", "PBEsol single points that steer the search in the DFT code, 3 runs (97 atoms): 18 to 20 s each on one H100.", "PBEsol points that settle a saddle, and its search for lower states, in the DFT code, 2 runs (97 atoms): 75 to 115 s each on one H100.", "HSE06+D3(BJ) single point of a clean slab, with the search for lower states, in the DFT code (96 atoms): 37 s on one H200.", "HSE06+D3(BJ) states of a free atom in the DFT code (1 atoms): 126 s on 8 vCPUs (AMD EPYC).", "HSE06+D3(BJ) single point of a clean slab, for its band edges, in the DFT code (96 atoms): 11 s on one H200.", "HSE06+D3(BJ) single points, with the search for lower states, in the DFT code (97 atoms): 109 s on one H100."]}